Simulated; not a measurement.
{"formula": "C3H4AgN3", "space_group": "Pna2_1", "property": "band gap under pressure", "method": {"name": "r²SCAN+rVV10, from cells of slightly less and more volume with the shape and atoms relaxed, at 0 K", "program": "dft", "known_error": "In our tests of r²SCAN on nine mostly stiff crystals without moments, the gap's dE/d ln V was on average 1.0 eV from the measured one and its dE/dP 7 meV per GPa, though a soft crystal's error per GPa can be many times that."}, "notes": ["The remaining notes are on the crystal's structure and ground state.", "The gap in r²SCAN+rVV10 is typically 20 to 30% too narrow, by our tests."], "caution": "Some of these results are doubtful; see the notes after them.", "values": {"gap_slope_with_pressure_meV_per_GPa": null, "gap_slope_with_log_volume_eV": null, "least_direct_gap_slope_with_log_volume_eV": null, "hydrostatic_bulk_modulus_GPa": 24.2}, "structure": {"cell": {"a": 11.099, "b": 11.024, "c": 3.505}, "sites": [["Ag", "4a", 0.1149, 0.0998, 0], ["C", "4a", 0.0702, 0.6379, 0.345], ["C", "4a", 0.1316, 0.7443, 0.5128], ["C", "4a", 0.236, 0.3598, 0.2431], ["N", "4a", 0.0765, 0.8478, 0.5953], ["N", "4a", 0.1627, 0.9233, 0.7435], ["N", "4a", 0.25, 0.7473, 0.6023], ["H", "4a", 0.014, 0.3334, 0.7122], ["H", "4a", 0.0494, 0.5699, 0.5627], ["H", "4a", 0.1284, 0.5954, 0.1331], ["H", "4a", 0.1518, 0.3954, 0.347]], "relaxed_in": "r²SCAN+rVV10", "starting_structure": "a measured one from the Crystallography Open Database"}, "ground_state": {"method": "r²SCAN+rVV10", "program": "dft", "energy_above_hull_meV_per_atom": 216, "band_gap_eV": 3.97, "magnetic_order": "none"}, "notes_on_the_results": {"notes": ["With 2% less and more volume (steps of 0.02 in ln V), and the shape and atoms relaxed, the pressure changes by +0.53 and −0.44 GPa, which is a bulk modulus of 24.2 GPa. Each 1% of volume changes a by 0.14%, b by 0.04% and c by 0.82%.", "The r²SCAN+rVV10 gap changes by +13 meV when squeezed and by −24 meV when stretched. Those make no single slope. The squeezed side alone gives a dE/d ln V of −0.67 eV and the stretched side −1.21, and neither counts as a result.", "The least direct gap changes by +14 meV when squeezed and by −28 meV when stretched. Those make no single slope. The squeezed side alone gives a dE/d ln V of −0.68 eV and the stretched side −1.38, and neither counts as a result.", "The remaining notes are on the crystal's structure and ground state.", "Its volume ends 8% smaller and its cell's c ends 8% shorter than in the measured structure from which it began."]}, "run_times": {"this_property": ["r²SCAN+rVV10 relaxation in a fixed cell, 8 runs (44 atoms, 108 k-points): from 41 s (4 steps) to 1.9 min (8 steps) on 16 vCPUs (AMD EPYC), summing to 8.4 min.", "r²SCAN+rVV10 single point with band energies, 3 runs (44 atoms, 24 k-points): from 13 s (bands at 25 k-points) to 17 s (bands at 38 k-points) on 16 vCPUs (AMD EPYC), summing to 45 s.", "Together these used 2.4 vCPU-hours."]}}